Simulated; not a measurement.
{"formula": "La2IrAgZn4", "space_group": "Amm2", "property": "optical response and colour of a metal", "method": {"name": "r²SCAN", "program": "dft", "known_error": "In our tests on 21 metals, its reflectance near 633 nm missed the measured one by 4 percentage points in the median, but by 19 to 28 in copper, TiN and AuAl₂, and in an earlier test by 38 in VN."}, "notes": ["The spectrum is that of independent particles, without local fields or spin–orbit coupling. The free electrons' damping isn't calculated, but taken as 0.1 eV. The transitions between bands are smeared by 0.1 eV, and their lifetimes, which would smooth peaks and dips, are left out.", "A reflectance is a flat surface's at normal incidence, and the colour is that of its mirror reflection in daylight. They and ε are means over polarisations. The film is free-standing and has that mean ε, and the sunlight is AM1.5G. The sphere is far smaller than the wavelength, and a value for a range is a mean over photon energy.", "r²SCAN misplaces the f levels of La, so the transitions from or to them are unreliable.", "The lowest plasmon is taken as the first energy at which ε₁ rises through zero with an ε₂ under 2, or under 5 if that zero is sharp. The strongest peak of energy loss can lie far higher. Over 8 eV ε₁ often grazes zero, so the plasmon can be many eV wide, and another zero could have counted. Its energy hasn't been tested against measurement."], "values": {"unscreened_plasma_energy_of_free_electrons_eV": 3.35, "least_unscreened_plasma_energy_over_polarisations_eV": 2.7, "polarisation_of_plasmon_and_onset": "along b", "lowest_plasmon_eV": 12.63, "interband_onset_eV": null, "reflectance_percent": {"450 nm": 53, "550 nm": 56, "633 nm": 58, "650 nm": 58}, "permittivity_at_633_nm": {"ε1": -3.7, "ε2": 19}, "interband_ε2": {"0.5 eV": 86, "0.75 eV": 44, "1 eV": 36, "1.25 eV": 32, "1.5 eV": 25, "2 eV": 19, "3 eV": 12, "5 eV": 6.4}, "plasmonic_quality_−ε1/ε2_at_633_nm": 0.19, "colour_CIELAB": {"L*": 79, "a*": 0, "b*": 3, "C*": 3}, "sunlight_absorbed_by_an_opaque_piece_percent": 40, "daylight_through_a_10_nm_film_percent": 24, "width_of_hyperbolic_range_eV": 0.0, "absorption_of_a_small_sphere_in_water_um2_per_um3": {"400 to 700 nm": 17, "700 to 1350 nm": 5.2}, "mean_interband_ε2_from_800_to_2500_nm": 39}, "structure": {"cell": {"a": 7.159, "b": 4.466, "c": 10.029}, "sites": [["La", "2a", 0, 0, 0], ["La", "2b", 0.5, 0, 0.1506], ["Ir", "2a", 0, 0, 0.2771], ["Ag", "2b", 0.5, 0, 0.8593], ["Zn", "4c", 0.1844, 0, 0.7096], ["Zn", "4c", 0.3045, 0, 0.4321]], "relaxed_in": "r²SCAN", "starting_structure": "a calculated one from the Open Quantum Materials Database"}, "ground_state": {"method": "r²SCAN", "program": "dft", "energy_above_hull_meV_per_atom": 44, "magnetic_order": "none"}, "notes_on_the_results": {"notes": ["The free electrons' plasma energy is 3.35 eV (3.2 along a, 4.0 along b and 2.7 along c). The plasmon is given for light polarised along b, where the crystal conducts best. That polarisation's ε₁ first rises through zero at 4.07 eV, but with an ε₂ of 6.5 that is too damped to count as a plasmon. The lowest zero that is sharp, or has little loss, is the plasmon at 12.63 eV.", "For light polarised along b, the ε₂ of the transitions between bands is already over 1 at 0.3 eV, the lowest energy that is looked at, so no onset is given. A clear window, in which it stays under 1 just above the plasmon, is looked for only where the plasmon lies under 5 eV.", "At 633 nm, depending on the polarisation, it reflects 54% along a, 60% along b and 59% along c, a contrast of 7 points by the unrounded values.", "The absorption of a small sphere of it in water has no strong, clear peak between 0.5 and 5 eV, but rises to 81 μm² per μm³ by 5 eV. The sphere's plasmon needs ε₁ near −3.5 and a small ε₂.", "From 0.71 eV to 1.29 eV, ε₁ is negative for one polarisation and positive for another, and that is the widest of several such stretches. But to count as hyperbolic it has to be larger in size than ε₂ in both, and no such range is 0.05 eV wide. Within that stretch it comes nearest at 1.00 eV, where ε is −17 + 35i along a, −11 + 35i along b and 9.9 + 40i along c."]}, "run_times": {"this_property": ["r²SCAN single point with independent-particle optics (8 atoms, 400 k-points, 200-point k-mesh for the optics, 130 bands, k·p interpolation between the k-points): 2.6 min on 4 vCPUs (Intel Xeon)."]}}